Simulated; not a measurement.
{"formula": "Na2CdSnS4", "space_group": "I-4", "property": "Raman spectrum", "method": {"name": "harmonic modes at Γ, from force constants by displacements in r²SCAN+rVV10, and Born charges and Raman tensors by perturbation theory in r²SCAN, with Placzek's formula for a powder's areas at 532 nm and 300 K, off resonance", "program": "The DFT code, with our own scripts for the modes, their symmetries and their areas", "known_error": "In our tests on 40 insulators, half of 110 measured Raman lines were met within 1.4%, and nine in ten within 7%; the line of largest area was the one that is measured strongest in 8 of 10 crystals (whose spectra we took from memory), and no efficiency was set against a measured one."}, "notes": ["Strongest means of largest area. Widths aren't calculated, and a narrow line may stand taller.", "Only a few kinds of bond are examined in naming a mode's motion, so it may also stretch others.", "Stability away from Γ wasn't calculated.", "The values leave out spin–orbit coupling.", "The remaining notes are on the crystal's structure and ground state.", "The gap in r²SCAN+rVV10 is typically 20 to 30% too narrow, by our tests."], "caution": "Some of these results are doubtful; see the notes after them.", "values": {"lines_allowed_by_symmetry": 15, "strongest_line_cm-1": 347, "strongest_line_percent_of_area": 51, "strongest_line_efficiency_1e-9_per_cm_per_sr": 580, "total_efficiency_1e-9_per_cm_per_sr": 1100, "lines": [{"frequency_cm-1": 74, "symmetry": "E", "area_percent_of_strongest": 5, "kinetic_energy_and_motion": "S 45%, Cd 30%, Na 17%"}, {"frequency_cm-1": 76, "symmetry": "B", "area_percent_of_strongest": 3, "kinetic_energy_and_motion": "Cd 52%, Na 32%, S 16%"}, {"frequency_cm-1": 94, "symmetry": "B", "area_percent_of_strongest": 2, "kinetic_energy_and_motion": "Na 70%, Sn 21%"}, {"frequency_cm-1": 106, "symmetry": "E", "area_percent_of_strongest": 24, "kinetic_energy_and_motion": "S 37%, Sn 28%, Cd 19%"}, {"frequency_cm-1": 144, "symmetry": "B", "area_percent_of_strongest": 1, "kinetic_energy_and_motion": "Na 64%, Sn 16%"}, {"frequency_cm-1": 149, "symmetry": "A", "area_percent_of_strongest": 2, "kinetic_energy_and_motion": "S 100%"}, {"frequency_cm-1": 163, "symmetry": "E", "area_percent_of_strongest": "<1", "kinetic_energy_and_motion": "Na 81%"}, {"frequency_cm-1": 165, "symmetry": "B", "area_percent_of_strongest": 1, "kinetic_energy_and_motion": "S 65%, Sn 18%, Na 17%"}, {"frequency_cm-1": 210, "symmetry": "E", "area_percent_of_strongest": 3, "kinetic_energy_and_motion": "Na 56%, S 29%"}, {"frequency_cm-1": 246, "symmetry": "A", "area_percent_of_strongest": 21, "kinetic_energy_and_motion": "S 100%; stretches Cd–S"}, {"frequency_cm-1": 274, "symmetry": "E", "area_percent_of_strongest": 3, "kinetic_energy_and_motion": "S 68%, Na 18%; stretches Cd–S"}, {"frequency_cm-1": 274, "symmetry": "B", "area_percent_of_strongest": 8, "kinetic_energy_and_motion": "S 92%; stretches Cd–S"}, {"frequency_cm-1": 332, "symmetry": "B", "area_percent_of_strongest": 7, "kinetic_energy_and_motion": "S 85%, Sn 15%; stretches Sn–S"}, {"frequency_cm-1": 347, "symmetry": "A", "area_percent_of_strongest": 100, "kinetic_energy_and_motion": "S 100%; stretches Sn–S"}, {"frequency_cm-1": 356, "symmetry": "E", "area_percent_of_strongest": 15, "kinetic_energy_and_motion": "S 80%, Sn 19%; stretches Sn–S"}], "optical_modes_by_where_symmetry_allows_them": {"Raman": "3A", "Raman and infrared": "6B + 6E"}, "mean_electronic_permittivity": 4.24}, "structure": {"cell": {"a": 6.538, "c": 9.685}, "sites": [["Na", "2a", 0, 0, 0], ["Na", "2c", 0, 0.5, 0.25], ["Cd", "2b", 0, 0, 0.5], ["Sn", "2d", 0, 0.5, 0.75], ["S", "8g", 0.2122, 0.2657, 0.6243]], "relaxed_in": "r²SCAN+rVV10", "starting_structure": "a calculated one from the Materials Project"}, "ground_state": {"method": "r²SCAN+rVV10", "program": "dft", "energy_above_hull_meV_per_atom": 49, "magnetic_order": "none"}, "notes_on_the_results": {"notes": ["In the vibration at 347 cm⁻¹, with the largest move of an atom taken as 0.1 Å, the first-order changes of length include +0.10 Å for Sn–S (2.40 Å long), −0.05 Å for Cd–S (2.53 Å long) and −0.05 to −0.01 Å for Na–S (2.71 to 2.84 Å long, and changing most at 2.84).", "For the three strongest lines, the sites with at least 15% of the kinetic energy are: S (100%) in the A line at 347 cm⁻¹; S (37%), Sn (28%), Cd (19%) and Na1 (15%) in the E line at 106 cm⁻¹; S (100%) in the A line at 246 cm⁻¹. An element's sites are numbered in the structure's order.", "With a least direct gap of only 2.37 eV in r²SCAN+rVV10, the Raman strengths are rough, and in our test a gap of 1.2 eV gave ZnO the wrong strongest line. They grow fast as a gap narrows, so any error in the gap shows in them, and a laser of 2.33 eV that is near the real gap, or above it, gives other strengths, by resonance.", "Polar modes are given at their transverse frequencies, with only the Raman area that is scattered within about 15 cm⁻¹ of those. Their longitudinal and oblique waves scatter at other frequencies, up to 382 cm⁻¹, and are left out of the lines, the total and the shares.", "The remaining notes are on the crystal's structure and ground state.", "The crystal's relaxation began in space group C2 with 8 atoms in the primitive cell, and ended within 0.03 Å of the higher symmetry of space group I-4."]}, "run_times": {"this_property": ["r²SCAN+rVV10 finite-difference Γ-point phonons with their ground state (8 atoms, 4×4×4 k-mesh): 58 s on 16 vCPUs (AMD EPYC).", "r²SCAN DFPT permittivity and Born charges with their ground state (8 atoms, 4×4×4 k-mesh, further k-points of its own for the field's response): 19 s on 16 vCPUs (AMD EPYC).", "r²SCAN DFPT Raman tensors and χ⁽²⁾ with their ground state (8 atoms, 4×4×4 k-mesh, 5×5×5 k-mesh for the density and further k-points of its own for the field's response): 2.4 min on 16 vCPUs (AMD EPYC).", "Together these used 58 vCPU-minutes."]}}